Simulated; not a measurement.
{"formula": "Ta6CoRu5", "space_group": "C2/m", "property": "magnetic ground state among collinear orders", "method": {"name": "r²SCAN", "program": "dft", "known_error": "On metals of V to Ni other than oxides and halides in our tests, it told rightly whether a magnet has a net moment or is an antiferromagnet in 82 of 96, made strong magnets' net moments 14% too large on average, and gave moments to 13 of 22 that have no magnetic order. Its competing phases and elements may have used any of our builds. Put on one zero, their energies agreed within 0.13 meV per atom in nine of ten, but about one magnetic run in fifty ended in another state."}, "notes": ["The moments are spins alone, and a site's is that within a sphere whose radius is about 0.4 of its atom's shortest bond.", "A label such as Ta2 counts that element's sites, in the structure's order.", "The values with spin–orbit coupling rest on a further run, with no atom moved and the spins started along c. All the others leave it out.", "r²SCAN puts the magnetic metals Cr, Fe and Co too low in energy beside many of their compounds, so one that has been made can seem unstable, most of all where that element is among its competing phases.", "Plain r²SCAN's moments in the antiferromagnetic metals that we tested were about right where the measured ones are large, but 1 to 2 μB too high where those are about 2 μB or less. Plain r²SCAN also gives moments, small or large, to many metals that have no magnetic order."], "caution": "Some of these results are doubtful; see the notes after them.", "values": {"magnetic_order": "antiferromagnetic", "kind_of_order_is_decided_in_this_method": true, "net_moment_μB_per_formula_unit": 0.0, "site_moments_μB": {"Ta2": [0.04, -0.04], "Co": [1.58, -1.58]}, "with_spin_orbit": {"sizes_of_spin_moments_μB": {"Co": 1.58}}, "without_it_on_the_same_k_points": {"sizes_of_spin_moments_μB": {"Co": 1.58}}, "list_of_orders": [{"order": "the ground state's order (spins opposed in none of the Co–Co pairs at 4.32 Å, all at 6.86 Å and all at 7.48 Å)", "energy_meV_per_magnetic_atom": -38}, {"order": "spins opposed in none of the Co–Co pairs at 4.32 Å, all at 6.86 Å and none at 7.48 Å", "energy_meV_per_magnetic_atom": -33}, {"order": "spins opposed in all of the Co–Co pairs at 4.32 Å, all at 6.86 Å and half at 7.48 Å", "energy_meV_per_magnetic_atom": -28}, {"order": "spins opposed in none of the Co–Co pairs at 4.32 Å, none at 6.86 Å and all at 7.48 Å", "energy_meV_per_magnetic_atom": -0.6}, {"order": "parallel spins", "energy_meV_per_magnetic_atom": 0}]}, "structure": {"cell": {"a": 14.318, "b": 4.313, "c": 6.858, "beta": 118.16}, "sites": [["Ta", "4i", 0.159, 0, 0.4091], ["Ta", "4i", 0.1779, 0, 0.9296], ["Ta", "4i", 0.4801, 0, 0.2285], ["Co", "2a", 0, 0, 0], ["Ru", "2c", 0, 0, 0.5], ["Ru", "4i", 0.3336, 0, 0.3627], ["Ru", "4i", 0.3362, 0, 0.8056]], "relaxed_in": "r²SCAN", "starting_structure": "a calculated one from the Alexandria database"}, "ground_state": {"method": "r²SCAN", "program": "dft", "energy_above_hull_meV_per_atom": 34}, "notes_on_the_results": {"notes": ["By their coarse meshes of k-points, the list's energies can be several meV off.", "Spins are parallel out to 4.31 Å, and opposed in all of the Co–Co pairs at 6.86 Å and in all at 7.48 Å.", "This is the lowest state found from seven collinear starts. The list's distances and energies, per Co, are from rougher runs with fewer k-points, on the structure relaxed from parallel spins. With the two compared states relaxed and with the full k-points, this state lies 42 meV per Co below parallel spins. The list leaves out further states, from +9.4 up."]}}